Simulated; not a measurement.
{"formula": "Nb2FeSi2", "space_group": "Immm", "property": "relaxed structure and formation energy", "method": {"name": "r²SCAN", "program": "dft", "known_error": "On magnetic metals in our tests, it missed measured formation enthalpies by 0.08 eV per atom and volumes by 2% on average. Its competing phases and elements may have used one too. Put on one zero, their energies agreed within 0.13 meV per atom in nine of ten, but about one magnetic run in fifty ended in another state."}, "notes": ["A learned potential took the relaxation's first steps, and DFT finished it. No distortion of lower symmetry was looked for, except any that an order of spins or orbitals brings, so the crystal may be unstable against one.", "The hull is built from a list of measured and predicted phases of these elements, in the same method. Most of those were relaxed by a learned potential and then loosely by DFT, which in a few left the potential's cell as it was.", "In our tests the cohesive energies of 22 transition metals missed by 0.4 eV per atom on average, and a compound carries its elements' errors in proportion.", "The states at the Fermi level are averaged over about 0.1 eV.", "The formation energy is relative to bcc Nb, ferromagnetic bcc Fe and diamond Si.", "r²SCAN puts the magnetic metals Cr, Fe and Co too low in energy beside many of their compounds, so one that has been made can seem unstable, most of all where that element is among its competing phases. In our tests, the formation energies of CoSb, Co₂P, Zr₂Co, HfCo₂, FeGe, FeSi and Cr₃Si lay about 0.1 to 0.2 eV per atom above measured ones, but those of Pt's alloys with Cr or Fe (CrPt₃, FePt, FePt₃ and Fe₃Pt) lay about as far below.", "r²SCAN can give a metal moments that are too large, or that the real one lacks, and can choose the wrong order."], "caution": "Some of these results are doubtful; see the notes after them.", "values": {"formation_energy_eV_per_atom": -0.59, "energy_above_hull_meV_per_atom": 15, "cohesive_energy_eV_per_atom": 5.96, "band_gap_eV": 0.0, "states_at_fermi_level_per_eV_per_atom": 0.49, "unenhanced_sommerfeld_coefficient_mJ_per_K2_per_mol_of_atoms": 1.14, "density_g_per_cm3": 6.9, "volume_Å3_per_atom": 14.33, "magnetic_order": "ferromagnetic", "kind_of_order_is_decided_in_this_method": false, "net_moment_μB_per_formula_unit": 1.83, "dimensions_of_bonding": 3, "is_polar": false, "nearest_neighbours_Å": {"Fe–Si": 2.27, "Nb–Si": 2.66}, "neighbours": {"Nb": "6 Si (2 at 2.66 and 4 at 2.69 Å), 4 Fe (2 at 2.95 and 2 at 2.97 Å) and 5 Nb (1 at 3.11 and 4 at 3.21 Å)", "Fe": "4 Si at 2.27 Å and 8 Nb (4 at 2.95 and 4 at 2.97 Å) [icosahedron]", "Si": "2 Fe at 2.27 Å, 2 Si at 2.38 and 2.67 Å and 6 Nb (2 at 2.66 and 4 at 2.69 Å)"}, "shortest_distances_of_other_pairs_Å": {"Fe–Fe": 3.68}, "lowest_mixture_of_other_formulas": [{"formula": "Nb4Fe4Si7", "space_group": "I4/mmm", "share_of_atoms": 0.4, "formation_energy_eV_per_atom": -0.528, "structure_is_from": "the Materials Project"}, {"formula": "Nb5Si3", "space_group": "I4/mcm", "share_of_atoms": 0.32, "formation_energy_eV_per_atom": -0.738, "structure_is_from": "the Materials Project"}, {"formula": "NbFeSi", "space_group": "Pnma", "share_of_atoms": 0.28, "formation_energy_eV_per_atom": -0.565, "structure_is_from": "the Materials Project"}], "energy_above_that_mixture_meV_per_atom": 15}, "structure": {"cell": {"a": 3.676, "b": 5.051, "c": 7.718}, "sites": [["Nb", "4i", 0, 0, 0.2982], ["Fe", "2b", 0, 0.5, 0.5], ["Si", "4g", 0, 0.2643, 0]], "relaxed_in": "r²SCAN", "before_relaxation": {"source": "a guess, made by putting other elements into another crystal's structure, and relaxing or resizing it with learned potentials", "space_group": "Immm", "cell": {"a": 3.598, "b": 5.026, "c": 7.827}, "sites": [["Nb", "4i", 0, 0, 0.2975], ["Fe", "2b", 0, 0.5, 0.5], ["Si", "4g", 0, 0.2607, 0]]}}, "notes_on_the_results": {"notes": ["Another structure of this formula, one from OQMD in space group C2/m, lies 33 meV per atom above the crystal.", "The relaxed crystal is itself among the listed phases, one built by analogy with a form of Nb₂NiSi₂.", "The magnetic order is undecided, since the lowest states are too close to rank with confidence."]}, "run_times": {"relaxation_and_ground_state": ["The learned potential PET-OMat, first guess at the structure, which DFT may not use (5 atoms): 9 s on 4 vCPUs (AMD EPYC).", "r²SCAN single point, 11 runs: from 7 s (5 atoms, 135 k-points, spin-polarised) to 23 s (5 atoms, 1,536 k-points, spin-polarised) on 4 vCPUs (AMD EPYC), summing to 2.7 min.", "r²SCAN single point, 9 runs (spin-polarised): from 8 s (10 atoms, 288 k-points, light settings) to 36 s (10 atoms, 768 k-points) on 16 vCPUs (AMD EPYC), summing to 2.8 min.", "r²SCAN relaxation, 5 runs (spin-polarised): from 10 s (5 atoms, 576 k-points, 6 steps) to 46 s (20 atoms, 140 k-points, 6 steps) on 16 vCPUs (AMD EPYC), summing to 2.2 min.", "r²SCAN relaxation (5 atoms, 576 k-points, 6 steps): 14 s on 4 vCPUs (AMD EPYC).", "r²SCAN single point with band energies (5 atoms, 1,536 k-points, bands at 514 k-points, spin-polarised): 24 s on 16 vCPUs (AMD EPYC).", "Together these used 1.7 vCPU-hours."]}}